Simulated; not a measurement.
{"formula": "LaVF5", "space_group": "C2/c", "property": "refractive index and optical absorption", "method": {"name": "r²SCAN+U by independent particles, moved to HSE06's gap, without excitons, local fields, phonons or spin–orbit coupling", "program": "dft", "known_error": "We have no test on magnets, and in our tests on 54 other crystals with direct gaps over 1.2 eV, it missed the refractive index measured below the gap by 3% on average."}, "notes": ["In a magnet one shift for all transitions is crude, and those within an ion's own shell, which colour many such crystals, are missing. r²SCAN+U misplaces the f levels of La, so the transitions from or to them are unreliable.", "The onsets share the error of HSE06's gap. In our tests on 44 magnetic insulators of 3d metals, HSE06 missed the measured gap, mostly an edge of absorption, by 0.7 eV on average, and was usually too wide.", "Coordinates of k are in the reciprocal axes of the conventional cell.", "The remaining notes are on the crystal's structure and ground state.", "In our tests on five chlorides and bromides, the gap in r²SCAN with a U was up to 1.5 eV too narrow. We have tested no fluoride, whose gap may be several eV too narrow.", "r²SCAN+U can choose the wrong magnetic order, or give one to a crystal that really has none."], "caution": "The crystal's structure or ground state is in some doubt; see the notes after the results.", "structure": {"cell": {"a": 9.493, "b": 6.835, "c": 8.022, "beta": 115}, "sites": [["La", "4e", 0, 0.4455, 0.25], ["V", "4a", 0, 0, 0], ["F", "4e", 0, 0.091, 0.25], ["F", "8f", 0.0086, 0.3053, 0.969], ["F", "8f", 0.2371, 0.0226, 0.6209]], "relaxed_in": "r²SCAN+U (U = 1 eV on V)", "starting_structure": "a calculated one from the Alexandria database"}, "values": {"refractive_index_at_long_wavelengths": 1.5, "electronic_permittivity": 2.26, "refractive_index_at_589_nm": 1.52, "refractive_index_at_589_nm_by_polarisation": {"along c": 1.5, "along b": 1.51, "perpendicular to the bc plane": 1.56}, "birefringence_at_long_wavelengths": 0.046, "birefringence_at_589_nm": 0.056, "abbe_number": 36, "onset_of_direct_absorption_at_1_per_μm_eV": 3.58, "onset_above_band_gap_eV": 0.2, "onset_of_direct_absorption_at_10_per_μm_eV": 3.91, "direct_absorption_at_589_nm_per_μm": 0, "efficiency_of_an_ideal_solar_cell_0.5_μm_thick_by_direct_absorption_percent": 1.1}, "ground_state": {"method": "r²SCAN+U", "program": "dft", "energy_above_hull_meV_per_atom": 103, "magnetic_order": "ferromagnetic", "kind_of_order_is_decided_in_this_method": false}, "notes_on_the_results": {"notes": ["Every transition is moved up by 1.23 eV, which makes the least direct gap 3.40 eV, as in HSE06. That is also its band gap, to within 0.02 eV.", "The transition across r²SCAN+U's least direct gap, at the zone-boundary point k = (1, 0, 0), is forbidden or nearly so: its Kane energy 2|p|²/m is under 0.01 eV. No transition at that point up to 3.0 eV higher has a mean Kane energy of 1 eV.", "The polarisations' onsets lie close together: their spread, from where one reaches 1 per μm to where all do, is 0.03 eV.", "Up to 10 eV, the mean ε₂, smoothed by 0.1 eV, has peaks of 0.55 at 3.9 eV and 0.55 at 5.3 eV.", "The remaining notes are on the crystal's structure and ground state.", "The magnetic order is undecided, since the lowest states are too close to rank with confidence."]}, "run_times": {"this_property": ["HSE06 single point with band energies (14 atoms, 32 k-points, bands at 3 k-points, spin-polarised): 36 s on 16 vCPUs (AMD EPYC).", "r²SCAN+U single point with independent-particle optics (14 atoms, 192 k-points, 48-point k-mesh for the optics, 144 bands, k·p interpolation between the k-points, spin-polarised): 35 s on 16 vCPUs (AMD EPYC).", "r²SCAN+U single point with independent-particle optics (14 atoms, 192 k-points, 1 k-point for the optics, 56 empty bands, spin-polarised): 40 s on 16 vCPUs (AMD EPYC).", "Together these used 30 vCPU-minutes."]}}